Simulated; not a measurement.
{"formula": "LaNi12B6", "space_group": "Cmc2_1", "property": "relaxed structure and ground state", "method": {"name": "r²SCAN0", "program": "dft", "in_general": "The crystal is relaxed with density functional theory in a plane-wave PAW code, using r²SCAN0, a hybrid of r²SCAN with a quarter of exact exchange, with spin. DFT starts from a learned potential's guess (PET-MAD or PET-OMat) where that lies near the starting structure, and from the starting structure too where the guess goes far. A few collinear magnetic orders are tried wherever a moment survives, and the relaxation keeps the starting symmetry unless such an order lowers it. All this is at 0 K, for perfectly ordered crystals, without zero-point energy, spin–orbit coupling, a Hubbard U or long-range dispersion forces. Here r²SCAN relaxes each crystal first and searches its magnetic orders. r²SCAN0 then relaxes it again on a coarser k-mesh, and its energy is corrected to the usual mesh by the change that r²SCAN shows between the two. In HSE06, where we tested it, that leaves an error of about 2 meV per atom in an insulator, and up to 20 in a metal. Where both functionals give a crystal no moments and a gap of over 0.15 eV, and r²SCAN shows that the coarser mesh displaces its structure, that is corrected in the same way.", "caveats": ["Elemental Ni's magnetic order and energy are in doubt, since its d orbitals have several states. In our tests in HSE06, a ferromagnet of lower symmetry lay 0.05 eV per atom below the cubic one that was compared.", "In a magnetic alloy or element, r²SCAN0 has several states of the d orbitals, and one of lower symmetry may lie below this one. In our tests in HSE06 one did in four of eight such metals, by 0.04 to 0.21 eV per atom."]}, "notes": ["In a magnetic alloy or element, r²SCAN0 has several states of the d orbitals, and one of lower symmetry may lie below this one. In our tests in HSE06 one did in four of eight such metals, by 0.04 to 0.21 eV per atom.", "r²SCAN0 began from r²SCAN's result, and ran on a coarser k-mesh. Its energy is corrected to the usual mesh by the change that r²SCAN shows between the two, which in a metal leaves it uncertain by 5 to 20 meV per atom.", "Elemental Ni's magnetic order and energy are in doubt, since its d orbitals have several states. In our tests in HSE06, a ferromagnet of lower symmetry lay 0.05 eV per atom below the cubic one that was compared."], "values": {"volume_Å3_per_atom": 10.01, "density_g_per_cm3": 7.93, "formation_energy_eV_per_atom": -0.261, "band_gap_eV": 0.0, "magnetic_order": "ferromagnetic", "net_spin_moment_μB_per_formula_unit": 0.81, "largest_atomic_spin_moment_μB": 0.7}, "structure": {"cell": {"a": 9.446, "b": 7.333, "c": 10.98}, "sites": [["La", "4a", 0, 0.1683, 0.0018], ["Ni", "4a", 0, 0.2257, 0.4016], ["Ni", "4a", 0, 0.4326, 0.585], ["Ni", "8b", 0.13, 0.0114, 0.2431], ["Ni", "8b", 0.1332, 0.3307, 0.7634], ["Ni", "8b", 0.1332, 0.3415, 0.2267], ["Ni", "8b", 0.1828, 0.1929, 0.5621], ["Ni", "8b", 0.1904, 0.4698, 0.4325], ["B", "4a", 0, 0.1736, 0.6637], ["B", "4a", 0, 0.4828, 0.3343], ["B", "8b", 0.2055, 0.1938, 0.3769], ["B", "8b", 0.2106, 0.4705, 0.6126]], "relaxed_in": "r²SCAN0", "starting_structure": "a measured one from the Crystallography Open Database", "before_relaxation": {"space_group": "Cmc2_1", "cell": {"a": 9.598, "b": 7.414, "c": 11.075}, "sites": [["La", "4a", 0, 0.1672, 0], ["Ni", "4a", 0, 0.2219, 0.3993], ["Ni", "4a", 0, 0.4324, 0.5837], ["Ni", "8b", 0.1322, 0.0126, 0.2455], ["Ni", "8b", 0.1316, 0.3267, 0.7647], ["Ni", "8b", 0.133, 0.3425, 0.225], ["Ni", "8b", 0.182, 0.1872, 0.5621], ["Ni", "8b", 0.1919, 0.4661, 0.4317], ["B", "4a", 0, 0.167, 0.667], ["B", "4a", 0, 0.486, 0.34], ["B", "8b", 0.205, 0.197, 0.376], ["B", "8b", 0.216, 0.457, 0.614]]}}, "measured": ["Measured at an unlisted temperature: a = 9.598 Å, b = 7.414 Å and c = 11.075 Å (Izvestiya Akademii Nauk SSSR, Neorganicheskie Materialy 26, 2220, 1990; COD 1511616). The relaxed volume is 3.5% smaller. In the measured cell, the relaxed fractional coordinates put every atom within 0.12 Å of its measured place."], "notes_on_the_results": {"notes": ["Relaxed LaNi₁₂B₆: space group Cmc2_1, 38 atoms in the primitive cell, 10.01 Å³ per atom, 7.93 g/cm³", "Neighbours: La has 18 Ni at 3.05 to 3.36 Å and 6 B at 3.07 to 3.26 Å [4 more B at 3.53 to 3.56 Å]. Ni1 has 3 B (2 at 1.97 and 1 at 2.02 Å), 9 Ni at 2.45 to 2.65 Å and 1 La at 3.09 Å. Ni2 and Ni5 have 3 B at 2.00 to 2.09 Å, 9 Ni at 2.43 to 2.60 Å and 1 La at 3.05 to 3.07 Å [more B from 2.78 Å]. Ni3 has 3 B (1 at 2.03, 1 at 2.08 and 1 at 2.11 Å), 8 Ni at 2.43 to 2.70 Å and 2 La at 3.14 and 3.36 Å. Ni4 has 4 B at 1.98 to 2.08 Å, 8 Ni at 2.42 to 2.57 Å and 1 La at 3.14 Å. Ni6 and Ni7 have 4 B at 1.99 to 2.13 Å, 7 Ni at 2.42 to 2.70 Å and 2 La at 3.19 to 3.30 Å. B1, B2, B3 and B4 have 7 Ni at 1.97 to 2.13 Å and 1 La at 3.07 to 3.26 Å.", "Formation energy: −0.261 eV per atom, from double hcp La (space group P6_3/mmc), fcc Ni (space group Fm-3m, antiferromagnetic in the lowest state that our search found in r²SCAN0, unlike the real metal) and α-rhombohedral B (space group R-3m).", "Magnetism: ferromagnetic, with a net moment of 0.81 μB per formula unit (μ₀M = 0.050 T). The moments within atomic spheres, whose radii are about 0.4 of each atom's shortest bond and so grow with it, are Ni1 0.17, Ni2 −0.11, Ni3 0.70, Ni6 −0.07, Ni7 −0.08, B1 −0.05 μB. r²SCAN gives smaller moments or none. These came from a start with parallel high spins in r²SCAN0, which ended 17 meV per atom below its run from r²SCAN's state, before any atom moved. Opposed spins of that size weren't tried, so they may lie lower.", "r²SCAN had relaxed the crystal to 10.16 Å³ per atom.", "Band gap (r²SCAN0): none, so it is a metal."]}, "run_times": {"this_calculation": ["The learned potential PET-OMat, first guess at the structure, which DFT may not use (38 atoms): 15 s on 4 vCPUs (AMD EPYC).", "r²SCAN single point, 21 runs: from 23 s (38 atoms, 32 k-points, spin-polarised) to 9.4 min (38 atoms, 288 k-points, spin-polarised) on 16 vCPUs, summing to 34 min.", "r²SCAN single point (38 atoms, 32 k-points): 25 s on 4 vCPUs (AMD EPYC).", "r²SCAN relaxation (38 atoms, 108 k-points, 6 steps): 73 s on 16 vCPUs (Intel Xeon).", "r²SCAN0 single point, 3 runs (38 atoms, 32 k-points): from 18 min to 92 min (spin-polarised) on 32 vCPUs, summing to 3.3 h.", "r²SCAN0 relaxation, 2 runs (38 atoms, 32 k-points, 7 steps): 41 min and 2.6 h (spin-polarised) on 32 vCPUs (AMD EPYC).", "Together these used 221 vCPU-hours."]}}